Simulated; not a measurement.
{"formula": "C6H4Cl2", "space_group": "P2_1/c", "property": "band gap under pressure", "method": {"name": "r²SCAN+rVV10, from cells of slightly less and more volume with the shape and atoms relaxed, at 0 K", "program": "dft", "known_error": "In our tests of r²SCAN on nine mostly stiff crystals without moments, the gap's dE/d ln V was on average 1.0 eV from the measured one and its dE/dP 7 meV per GPa, though a soft crystal's error per GPa can be many times that."}, "notes": ["Its molecules, chains or layers are only weakly bound to one another, so the modulus, and any slope per GPa, is rough.", "The remaining notes are on the crystal's structure and ground state.", "In a crystal of molecules, the gap in r²SCAN+rVV10 was typically 35 to 45% narrower than by G₀W₀ in our tests."], "caution": "Some of these results are doubtful; see the notes after them.", "values": {"gap_slope_with_pressure_meV_per_GPa": -115, "gap_slope_with_log_volume_eV": 1.25, "least_direct_gap_slope_with_log_volume_eV": 0.23, "hydrostatic_bulk_modulus_GPa": 10.8}, "structure": {"cell": {"a": 3.82, "b": 5.618, "c": 13.85, "beta": 100.03}, "sites": [["C", "4e", 0.0101, 0.0669, 0.0975], ["C", "4e", 0.1496, 0.7152, 0.4776], ["C", "4e", 0.158, 0.6466, 0.5742], ["H", "4e", 0.0174, 0.1177, 0.1732], ["H", "4e", 0.2669, 0.6183, 0.9602], ["Cl", "4e", 0.3603, 0.6682, 0.1683]], "relaxed_in": "r²SCAN+rVV10", "starting_structure": "a measured one from the Crystallography Open Database"}, "ground_state": {"method": "r²SCAN+rVV10", "program": "dft", "energy_above_hull_meV_per_atom": 184, "band_gap_eV": 4.07, "magnetic_order": "none"}, "notes_on_the_results": {"notes": ["With 2% less and more volume (steps of 0.02 in ln V), and the shape and atoms relaxed, the pressure changes by +0.23 and −0.20 GPa, which is a bulk modulus of 10.8 GPa. Each 1% of volume changes a by 0.45%, b by 0.34% and c by 0.21%, and the angles too.", "The r²SCAN+rVV10 gap changes by −26 meV when squeezed and by +24 meV when stretched, so dE/d ln V is 1.25 eV and dE/dP is −115.2 meV per GPa.", "The least direct gap changes by −4 meV when squeezed and by +5 meV when stretched, so its dE/d ln V is 0.23 eV and its dE/dP is −21.0 meV per GPa.", "A slope of under 1 eV in the volume is within the method's error, so even its sign is unsure.", "The remaining notes are on the crystal's structure and ground state.", "Its volume ends 9% smaller than in the measured structure from which it began. The calculation leaves out thermal and zero-point expansion."]}, "run_times": {"this_property": ["r²SCAN+rVV10 relaxation in a fixed cell, 9 runs (24 atoms, 140 k-points): from 6 s (2 steps) to 39 s (5 steps) on 16 vCPUs, summing to 2.3 min.", "r²SCAN+rVV10 single point with band energies, 3 runs (24 atoms, 36 k-points): from 5 s (bands at 61 k-points) to 7 s (bands at 71 k-points) on 16 vCPUs (AMD EPYC), summing to 18 s.", "Together these used 42 vCPU-minutes."]}}